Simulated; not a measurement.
{"formula": "Bi3(TeO6)(BO3)", "space_group": "P6_3", "property": "point defect", "of": {"defect": "Te on Bi's site"}, "method": {"name": "DD-RSH-CAM supercell at one k-point, with the atoms held where r²SCAN left them after a search in PBEsol, and corrected for its size", "program": "VASP 6.6.1, with our DFT code for the band gap and the permittivities, and pydefect 0.10.1 for the correction", "known_error": "This sort of defect wasn't checked systematically, but donors' levels deeper than 0.1 eV were 0.4 eV from measured ones on average, and anion vacancies' 0.2 eV."}, "notes": ["Charges from +1 to −3 were calculated, in a supercell of 84 atoms whose images lie 10.6 Å apart. There, at one mean-value k-point, away from Γ, VASP relaxed 19 defect structures with PBEsol, and then, with r²SCAN, the best at each charge that the defect held. A relaxation stops, often at its first step in the second functional, once it is predicted to gain under 4 meV more in the first or 8 meV in the second, and that gain is counted. One that runs out of steps may have up to 50 meV left. The size correction (after Kumagai and Oba) uses a static permittivity of 18 to 44 by axis.", "Only the nearest neighbours are listed, so longer bonds may be left out.", "In our tests on nine oxides of Zn, Cd or main-group metals, DD-RSH-CAM's gap was always wider than the measured one, by 0.7 eV on average. So this gap may be too wide, and levels may lie nearer one edge or both than is given.", "The remaining notes are on the crystal's structure and ground state.", "With spin–orbit coupling a gap in r²SCAN is usually too narrow, so it needn't be nearer the real one than the gap without."], "caution": "Some of these results are doubtful; see the notes after them.", "values": {"host_band_gap_eV": 4.84, "stable_charges": [1, -3], "transition_levels": [{"charges": "+1/-3", "above_valence_band_eV": 3.58, "below_conduction_band_eV": 1.27}]}, "structure": {"cell": {"a": 8.798, "c": 5.87}, "sites": [["Bi", "6c", 0.0491, 0.3466, 0], ["B", "2a", 0, 0, 0.1851], ["Te", "2b", "1/3", "2/3", 0.5275], ["O", "6c", 0.079, 0.1799, 0.6798], ["O", "6c", 0.1249, 0.5842, 0.7161], ["O", "6c", 0.2141, 0.7538, 0.3395]], "relaxed_in": "r²SCAN", "starting_structure": "a measured one from the Crystallography Open Database"}, "ground_state": {"method": "r²SCAN", "program": "our DFT code", "energy_above_hull_meV_per_atom": 0, "magnetic_order": "none"}, "notes_on_the_results": {"notes": ["VASP then ran DD-RSH-CAM on five of the defect's structures and on the perfect cell, with the atoms held. Those are the states that were stable in r²SCAN or might become so, and the hybrid hasn't tested any other charge. The valence-band top is the perfect cell's highest level, moved by r²SCAN's step from its k-point to the true top, and the gap of 4.8 eV is DD-RSH-CAM's by our DFT code. These values leave out spin–orbit coupling, which narrows the ground state's gap by 0.45 eV. DD-RSH-CAM's share of exact exchange falls from 100% at short range to 21% at long range, which is the inverse of the crystal's electronic permittivity, and is half way between at 0.4 Å.", "As the Fermi level rises through the gap, the defect's charge goes from +1 to −3. (+1/−3) lies 3.58 eV above the valence-band top and 1.27 eV below the conduction-band bottom. It takes more than one electron at once (negative U), and there the charge 0 lies 0.33 eV higher, −1 lies 0.17 eV higher and −2 lies 0.59 eV higher.", "Counting from the valence-band top, the study from r²SCAN's energies, in HSE06's gap of 4.0 eV, has (+1/−3) at 2.80 eV. That puts (+1/−3) 1.23 eV below HSE06's conduction-band bottom.", "At a charge of +1, it has 6 O at 1.96 to 2.57 Å, where Bi had 6 O at 2.23 to 2.50 Å. At a charge of −3, it has 4 O at 1.90 to 2.63 Å, where Bi had 6 O at 2.23 to 2.50 Å (of which 2 O are now 2.65 to 3.02 Å away), and lies 0.4 Å off the site, and one O atom has moved 1.3 Å off its site.", "At a charge of 0, DD-RSH-CAM leaves a force of 1.4 eV/Å, net of any in the perfect cell, on an atom of a localised state that misses being stable by 0.33 eV, so that state might gain up to some tenths of an eV by relaxing.", "The remaining notes are on the crystal's structure and ground state.", "Without spin–orbit coupling, a wide gap in r²SCAN of an oxide of Bi is typically within about 10% of the measured edge of absorption."]}, "run_times": {"this_property": ["Our DFT code, r²SCAN DFPT permittivity and Born charges with their ground state (28 atoms, 36 k-points, further k-points of its own for the field's response): 35 s on 16 vCPUs (AMD EPYC).", "Our DFT code, RPA@r²SCAN dielectric matrix at one q-point with its ground state (28 atoms, 2 k-points, 1,642 empty bands, 150 eV screening cutoff): 49 s on 16 vCPUs (AMD EPYC).", "Our DFT code, DD-RSH-CAM single point (28 atoms, 36 k-points): 94 s on 16 vCPUs (AMD EPYC).", "Our DFT code, DD-RSH-CAM's screened stand-in single point with band energies (28 atoms, 36 k-points, bands at 4 k-points): 5.0 min on 16 vCPUs (AMD EPYC).", "Our DFT code, HSE06 single point with band energies (28 atoms, 36 k-points, bands at 4 k-points): 3.6 min on 16 vCPUs (AMD EPYC).", "Our DFT code, r²SCAN single point with band energies (28 atoms, 80 k-points, bands at 4 k-points): 34 s on 4 vCPUs (AMD EPYC).", "Our DFT code, r²SCAN DFPT Γ-point phonons, permittivity and Born charges with their ground state (28 atoms, 36 k-points, further k-points of its own for the field's response): 1.8 min on 16 vCPUs (AMD EPYC).", "pydefect, finite-size charge corrections, 24 runs: 2 to 4 s each on 4 vCPUs, summing to 68 s.", "Its runs, timed or not, include those on the perfect crystal, and the semilocal search for the defect's structures."]}}